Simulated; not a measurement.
{"title": "Diffusion of Li through HfN, by Hf vacancies", "series": ["Guests in HfN, on the Hf site", "Li in conducting nitrides, on a metal's site"], "method": "Plane-wave PAW DFT in our DFT code, in a neutral periodic cell of the ideal crystal, of fixed size, at 0 K, with no zero-point energy or spin–orbit coupling. The learned potential PET-OMat-S 1.0 proposed starting structures, and gives none of the values. r²SCAN relaxed them with quicker settings: a 2×2×2 k-mesh, a smearing of 0.2 eV, coarser grids, larger cores for a host's late metals, and plane waves that fade out around 390 eV. r²SCAN's energies are single points at those structures, on a 6×6×6 mesh (interpolated from a coarser one) with that cutoff at 510 eV and a search for lower electronic and magnetic states, and are extrapolated from a smearing of 0.1 eV to none. PBEsol, RPBE and optB86b-vdW gave single points on the coarse mesh, with spin only where r²SCAN has moments and with those structures stretched to each one's own lattice, and take r²SCAN's correction for the mesh.", "search": "The potential found 4 forms and tried 22 paths between them. r²SCAN then made 5 relaxations, screened the saddles that could matter by single points, and made 2 climbing-image elastic bands, from bent starts. No saddle's vibrations were calculated. The search allows one vacancy, within 5.8 Å of the guest, and at most one host atom on a wrong site, so it leaves out clusters of vacancies. This is diffusion through the perfect lattice, while in a real film grain boundaries are often much faster.", "definitions": "The migration barrier is the highest saddle of the lowest path found on which the guest can travel without end, over the defect's lowest form. The pair has to travel as a whole, so the vacancy must also get round the guest, or leave it and come back. A binding energy is positive where the two attract. The activation energies are the highest saddle over the lone guest on its site, with and without the cost of making the vacancy, and hold at low temperature while few guests are paired. But where a vacancy costs less than the binding energy, most guests on these sites are paired in equilibrium, so the one with equilibrium vacancies counts from the pair, and equals the migration barrier. Clusters aren't allowed for. A guest that prefers another sort of site has to pay that difference too. A removed host atom goes to a reservoir at either of two limits. Each is where the host meets that pure element (hexagonal close-packed Hf; N₂ gas) or, if that comes first, where the other element's vacancies cost nothing. Each method has its own limits, which are named as in r²SCAN. These are outer bounds, which ignore antisites, the host's other compounds and any that the guest would form. A relaxation volume is by how much the defect would swell a free crystal, and directions are on the conventional cell's three axes.", "known_errors": "Against measurements, the main method's activation energies with equilibrium vacancies, taken at a pure element's chemical potential or midway between the two and not at these records' narrower limits, were 51% off on average (2.25 eV, and at worst 101% too high, for Mo in MoSi₂) for 10 cases in TiC, ZrC, NbC, NiAl, MoSi₂, TiSi₂, CoSi₂ and TiN, and 9 were too high. That misses our mark for the values. The other functionals erred alike. The cell's size and the search's limits explain a part. The rest, which wasn't tested, is probably that real samples are off stoichiometry, and diffuse by clusters of defects or along boundaries. So diffusion in a real film may be many decades faster. The barrier wasn't checked apart from the other terms. In tests, a final mesh 1.6 times as dense moved 9 barriers by 0.01 eV on average (0.4% of their size, and 0.03 eV at most), and 21 vacancies' formation energies by 0.03 eV on average (1.4% of their size, and 0.13 eV at most). Cells of twice the size moved 14 barriers by 0.09 eV on average (3.0% of their size, and 0.39 eV at most), and 12 vacancies' formation energies by 0.07 eV on average (2.3% of their size, and 0.29 eV at most). VASP in our DFT code's place moved 7 barriers by 0.01 eV on average (0.3% of their size, and 0.02 eV at most), and 4 vacancies' formation energies by 0.01 eV on average (0.3% of their size, and 0.02 eV at most). The search can miss a lower path or form. Of 53 routes that a test searched again, twice as hard and with other potentials, 4 ended with a saddle or a resting form over 0.1 eV lower, and 2 with one that much higher, by up to 23% of the barrier. Binding energies are less sure in proportion. The denser mesh moved 7 of them by 0.03 eV on average (9% of their size, and 0.06 eV at most), and the larger cells moved 10 by 0.04 eV (10%, and 0.14 eV at most).", "host": {"name": "HfN", "structure": "rock salt", "space_group": "Fm-3m (225)", "r²SCAN lattice constants, Å": [4.526, 4.526, 4.526], "r²SCAN bulk modulus, GPa": 282, "supercell": "128 sites, at least 12.8 Å from their images", "formation energy, eV per atom": {"r²SCAN": -1.88, "PBEsol": -1.88, "RPBE": -1.46, "optB86b-vdW": -1.88}, "r²SCAN mean Bader charges, e": {"Hf": 2.02, "N": -2.02}, "r²SCAN chemical potentials, in eV from the pure elements'": {"Hf-rich (where N vacancies cost nothing)": {"Hf": -0.43, "N": -3.33}, "N-rich (where Hf vacancies cost nothing)": {"Hf": -1.31, "N": -2.44}}}, "values": {"migration barrier, eV": {"r²SCAN": 3.66, "PBEsol": 3.75, "RPBE": 3.39, "optB86b-vdW": 3.67}, "vacancy's formation energy, eV": {"against pure Hf": {"r²SCAN": 1.31, "PBEsol": 2.24, "RPBE": 1.14, "optB86b-vdW": 1.97}, "Hf-rich (where N vacancies cost nothing)": {"r²SCAN": 0.89, "PBEsol": 1.9, "RPBE": 0.77, "optB86b-vdW": 1.66}, "N-rich (where Hf vacancies cost nothing)": {"r²SCAN": 0.0, "PBEsol": 0.0, "RPBE": 0.0, "optB86b-vdW": 0.0}}, "activation energy with equilibrium vacancies, eV": {"Hf-rich (where N vacancies cost nothing)": {"r²SCAN": 4.58, "PBEsol": 5.65, "RPBE": 4.17, "optB86b-vdW": 5.33}, "N-rich (where Hf vacancies cost nothing)": {"r²SCAN": 3.7, "PBEsol": 3.76, "RPBE": 3.4, "optB86b-vdW": 3.67}}, "binding energy of the lowest pair, eV": {"r²SCAN": -0.04, "PBEsol": 0.0, "RPBE": -0.01, "optB86b-vdW": 0.0}, "activation energy at a fixed concentration of vacancies, eV": {"r²SCAN": 3.7, "PBEsol": 3.76, "RPBE": 3.4, "optB86b-vdW": 3.67}, "r²SCAN binding energy of a pair 5.54 Å apart, eV": -0.04, "the path's highest hop that moves the guest": {"in which": "the guest moves 2.9 Å", "its top over the lowest pair, eV": {"r²SCAN": 1.44, "PBEsol": 1.46, "RPBE": 1.3, "optB86b-vdW": 1.45}}, "directions": "That barrier is for travel in all three dimensions.", "agreement": "r²SCAN, PBEsol, RPBE and optB86b-vdW put the migration barrier from 3.39 to 3.75 eV, a spread of 10% of r²SCAN's value."}, "rates": {"about": "Each is log₁₀ of a rate in s⁻¹, as ν exp(−E/kT) with that functional's energy. ν is 3.1 THz, the frequency in a sine-shaped well of the limiting hop's r²SCAN height, length and mass. That leaves out the entropy and the number of equivalent hops, which can add two or more decades, and an error of 0.1 eV is 0.75 decades at 400 °C.", "one pair's passages over the highest saddle": {"100 °C": {"r²SCAN": -36.9, "PBEsol": -38.2, "RPBE": -33.3, "optB86b-vdW": -37.1}, "400 °C": {"r²SCAN": -14.9, "PBEsol": -15.6, "RPBE": -12.9, "optB86b-vdW": -15.0}, "800 °C": {"r²SCAN": -4.7, "PBEsol": -5.1, "RPBE": -3.4, "optB86b-vdW": -4.7}}}, "the lowest form, in r²SCAN": {"form": "The guest is on a site of Hf, 0.02 Å from its centre. Empty site: Hf (5.5 Å from the guest).", "guest's nearest atoms' distances, Å": {"N": [2.27, 2.27, 2.28, 2.29, 2.3, 2.3]}, "guest's Bader charge, e": 0.89, "guest's Bader volume, Å³": 3.0, "guest's moment, μB": 0.0, "relaxation volume, Å³": -5.8, "atoms around the guest (x y z from it, Å)": "N -0.01 0.00 2.27; N 2.27 -0.01 -0.01; N -0.01 2.28 -0.01; N -0.01 -2.29 -0.02; N -2.30 -0.01 -0.02; N -0.01 -0.01 -2.30; Hf 2.22 2.22 -0.07; Hf -0.01 -2.23 2.22; Hf -2.24 0.00 2.22; Hf 2.22 -2.24 -0.02; Hf -2.24 2.22 -0.02; Hf 2.22 -0.01 -2.25; Hf -0.01 2.22 -2.25; Hf -2.25 -2.24 -0.02; Hf 2.23 0.04 2.26; Hf 0.03 2.23 2.26; Hf -0.01 -2.24 -2.25; Hf -2.24 -0.01 -2.25"}, "the highest saddle, in r²SCAN": {"on a hop in which": "an atom of Hf moves 2.98 Å", "that atom's nearest atoms' distances, Å": {"N": [1.97, 2.04, 2.1, 2.39]}, "guest's nearest atoms' distances, Å": {"N": [2.0, 2.07, 2.18, 2.32, 2.55]}, "guest's Bader charge, e": 0.87, "guest's Bader volume, Å³": 2.9, "guest's moment, μB": 0.0, "relaxation volume, Å³": -0.3, "atoms around the guest (x y z from it, Å)": "N -0.24 -1.98 0.11; N 2.04 0.31 0.11; N -0.22 0.31 -2.15; N -0.38 0.39 2.26; N -2.53 0.28 0.16; Hf -1.54 1.98 0.90; N -0.02 2.76 -0.08; Hf 2.02 -1.95 0.12; Hf -0.24 -1.93 -2.13; Hf 2.00 0.32 -2.12; Hf 1.90 0.38 2.33; Hf -0.26 -1.93 2.35; Hf -2.49 -1.96 0.12; Hf -2.46 0.36 -2.09; Hf 2.06 2.56 0.15; Hf -0.24 2.55 -2.18"}, "path": {"about": "Energies here are r²SCAN's with the quicker settings, over form A, which is the lowest with the final ones. These hops can be repeated without end, and each round advances the guest by 1.6 Å along [1 -1 0] on average.", "forms": {"A": {"energy, eV": 0.0, "form": "The guest is on a site of Hf, 0.02 Å from its centre. Empty site: Hf (5.5 Å from the guest)."}, "B": {"energy, eV": 0.41, "form": "The guest is on a site of Hf, 0.15 Å from its centre. Empty site: Hf (3.1 Å from the guest)."}}, "hops": [{"from": "B", "to": "B", "in which": "an atom of Hf moves 2.98 Å", "top, eV": 3.64}, {"from": "B", "to": "B", "in which": "the guest moves 2.9 Å", "top, eV": 1.38}]}, "run_times": ["r²SCAN relaxation of the perfect supercell, in our DFT code (128 atoms): 129 s on 16 vCPUs (AMD EPYC).", "r²SCAN single points at the full cutoff, on the fine mesh with a search for lower electronic states, and on the coarse mesh, in our DFT code (128 atoms): 49 s on one H100.", "single points in PBEsol, RPBE, optB86b-vdW, in our DFT code, 4 runs (127 to 128 atoms): 206 to 1,129 s each on 8 vCPUs (AMD EPYC).", "relaxations of a reference crystal or molecule in each functional, in our DFT code, 8 runs (2 atoms): 4 to 22 s each on 8 vCPUs (AMD EPYC).", "a search for forms and paths with the learned potential PET-OMat-S 1.0, which only proposes structures (127 atoms): 318 s on 8 vCPUs (Intel Xeon).", "a stretch of the search for the lowest path, which is many r²SCAN relaxations and elastic bands, in our DFT code (127 atoms): 1,710 s on 16 vCPUs (AMD EPYC).", "r²SCAN single points at the full cutoff, on the fine mesh with a search for lower electronic states, and on the coarse mesh, in our DFT code, 6 runs (127 to 128 atoms): 667 to 2,367 s each on 32 vCPUs (AMD EPYC 9755, Intel Xeon).", "a search for single sites' forms with the learned potential PET-OMat-S 1.0, which only proposes structures, 2 runs (127 to 128 atoms): 45 to 274 s each on 4 vCPUs (AMD EPYC, Intel Xeon).", "r²SCAN relaxations of one site, in our DFT code, 2 runs (127 to 128 atoms): 121 to 388 s each on 8 vCPUs (AMD EPYC, Intel Xeon)."]}